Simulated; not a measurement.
{"material": "amorphous Ga₀.₆Nb₀.₄O₁.₉ on GaN", "family": "amorphous insulators on GaN and silicon carbide", "design": {"channel": "GaN", "host": "Ga", "guest": "Nb", "share": 0.4, "nitrogen": 0}, "what": "one periodic stack of amorphous Ga₀.₆Nb₀.₄O₁.₉ and GaN(0001), with two interfaces", "formula": "Ga144Nb16H18N120O85", "method": "Quenched from the melt with the learned potential PET-MAD, and partly relaxed in r²SCAN with the channel's inner planes held. The barriers use this stack's line-up, HSE06 edges for the channel, and dielectric-dependent PBE0 edges for the vibrating glass. The channel is two mirrored halves, whose backs are capped with hydrogen and face each other across a gap.", "check_against_measurements": {"summary": "Barriers for holes were compared with 18 photoemission values from three groups, mostly of simple oxides on GaN. A change of insulator within one group's values was 0.63 eV off, against 1.03 eV for predicting no change, but among the metal oxides alone it was hardly better than predicting no change. Barriers for electrons failed the same check (1.6 eV off, no better than no change), and oxynitrides, the interface's own dipole and the other properties are unchecked.", "properties": {"barrier for holes": {"bar": "missed, with an error in a change of 0.63 eV, where 0.5 was allowed and predicting no change gives 1.03", "least_change_taken_as_resolved": "0.65 eV"}}, "failed": {"barrier for electrons": "an error in a change of 1.63 eV, against a bar of 0.50 and 1.60 for predicting no change"}}, "known_limit": "Against 12 measured cases on GaN and SiC, ten of this method's conduction edges were within about 0.8 eV, as often high as low. MgO's was about 3 eV too low, and that of an oxide of Al and Ti 1.5 eV too high. So a change in the barrier for electrons between insulators was no better than predicting none.", "caveats": ["By our own rule, a cell is partly crystallised if its cations' strongest Bragg peak is over half a perfect crystal's. Glassy ones have 0.15 to 0.4 of it, and some lie between.", "The hybrid's gaps of these glasses can miss those of real films by about 2 eV either way. Silica's is 9.9 eV against a measured 8.9 (Afanas'ev and Stesmans, 2000), and MgO's barriers on GaN are 2.3 eV for holes and 0.1 for electrons, against a measured 1.2 and 2.8 (Supardan and colleagues, 2019)."], "against_photoemission": "This very pair wasn't compared. In the check's Ga₂O₃ on GaN, the insulator's conduction edge over the channel's valence edge is 0.38 eV below one group's measured value, and the barrier for holes is within 0.1 eV of one group's measured value. This design may miss by another amount.", "quench_ps": 13.8, "partly_crystallised": false, "strongest_bragg_peak_of_the_cations": 0.212, "barriers_ev": {"electrons": 1.333, "holes": 1.188}, "r2scan_gap_at_one_k_point_ev": 2.322, "largest_force_left_ev_angstrom": 0.129, "structure_from_learned_potential": {"lattice_angstrom": [[9.567, 5.524, 0.0], [-9.567, 5.524, 0.0], [0.0, 0.0, 48.399]], "sites_fractional": [["Ga", 0.9977, 0.497, 0.5725], ["Ga", 0.1667, 0.8326, 0.5803], ["Ga", 0.9959, 0.004, 0.5835], ["Ga", 0.163, 0.3291, 0.5787], ["Ga", 0.3323, 0.663, 0.5785], ["Ga", 0.3314, 0.165, 0.5826], ["Ga", 0.4992, 0.4969, 0.5773], ["Ga", 0.6622, 0.8305, 0.58], ["Ga", 0.4998, 0.9995, 0.5817], ["Ga", 0.6639, 0.3301, 0.5785], ["Ga", 0.8354, 0.6697, 0.5789], ["Ga", 0.8263, 0.1635, 0.5804], ["N", 0.165, 0.6645, 0.5657], ["N", 0.3332, 0.0005, 0.5677], ["N", 0.1661, 0.1642, 0.5673], ["N", 0.3304, 0.496, 0.5657], ["N", 0.4965, 0.8315, 0.5666], ["N", 0.4962, 0.3286, 0.5661], ["N", 0.6653, 0.6656, 0.5657], ["N", 0.8283, 0.998, 0.567], ["N", 0.6639, 0.1644, 0.5658], ["N", 0.8316, 0.4988, 0.5658], ["N", 0.0035, 0.8398, 0.5676], ["N", 0.996, 0.3289, 0.5658], ["Ga", 0.1681, 0.6684, 0.5252], ["Ga", 0.3343, 0.0012, 0.5271], ["Ga", 0.1669, 0.1651, 0.527], ["Ga", 0.3329, 0.4994, 0.5257], ["Ga", 0.5005, 0.8342, 0.5264], ["Ga", 0.4985, 0.3316, 0.5261], ["Ga", 0.6664, 0.6671, 0.5259], ["Ga", 0.8332, 0.9995, 0.5268], ["Ga", 0.6662, 0.1656, 0.5262], ["Ga", 0.8313, 0.4998, 0.5251], ["Ga", 0.0013, 0.8357, 0.527], ["Ga", 0.9993, 0.3307, 0.5252], ["N", 0.0, 0.5, 0.5128], ["N", 0.1667, 0.8333, 0.5128], ["N", 0.0, 0.0, 0.5128], ["N", 0.1667, 0.3333, 0.5128], ["N", 0.3333, 0.6667, 0.5128], ["N", 0.3333, 0.1667, 0.5128], ["N", 0.5, 0.5, 0.5128], ["N", 0.6667, 0.8333, 0.5128], ["N", 0.5, 0.0, 0.5128], ["N", 0.6667, 0.3333, 0.5128], ["N", 0.8333, 0.6667, 0.5128], ["N", 0.8333, 0.1667, 0.5128], ["Ga", 0.0, 0.5, 0.4724], ["Ga", 0.1667, 0.8333, 0.4724], ["Ga", 0.0, 0.0, 0.4724], ["Ga", 0.1667, 0.3333, 0.4724], ["Ga", 0.3333, 0.6667, 0.4724], ["Ga", 0.3333, 0.1667, 0.4724], ["Ga", 0.5, 0.5, 0.4724], ["Ga", 0.6667, 0.8333, 0.4724], ["Ga", 0.5, 0.0, 0.4724], ["Ga", 0.6667, 0.3333, 0.4724], ["Ga", 0.8333, 0.6667, 0.4724], ["Ga", 0.8333, 0.1667, 0.4724], ["N", 0.1667, 0.6667, 0.4592], ["N", 0.3333, 1.0, 0.4592], ["N", 0.1667, 0.1667, 0.4592], ["N", 0.3333, 0.5, 0.4592], ["N", 0.5, 0.8333, 0.4592], ["N", 0.5, 0.3333, 0.4592], ["N", 0.6667, 0.6667, 0.4592], ["N", 0.8333, 1.0, 0.4592], ["N", 0.6667, 0.1667, 0.4592], ["N", 0.8333, 0.5, 0.4592], ["N", 0.0, 0.8333, 0.4592], ["N", 1.0, 0.3333, 0.4592], ["Ga", 0.1667, 0.6667, 0.4187], ["Ga", 0.3333, 1.0, 0.4187], ["Ga", 0.1667, 0.1667, 0.4187], ["Ga", 0.3333, 0.5, 0.4187], ["Ga", 0.5, 0.8333, 0.4187], ["Ga", 0.5, 0.3333, 0.4187], ["Ga", 0.6667, 0.6667, 0.4187], ["Ga", 0.8333, 1.0, 0.4187], ["Ga", 0.6667, 0.1667, 0.4187], ["Ga", 0.8333, 0.5, 0.4187], ["Ga", 0.0, 0.8333, 0.4187], ["Ga", 1.0, 0.3333, 0.4187], ["N", 0.0, 0.5, 0.4055], ["N", 0.1667, 0.8333, 0.4055], ["N", 0.0, 0.0, 0.4055], ["N", 0.1667, 0.3333, 0.4055], ["N", 0.3333, 0.6667, 0.4055], ["N", 0.3333, 0.1667, 0.4055], ["N", 0.5, 0.5, 0.4055], ["N", 0.6667, 0.8333, 0.4055], ["N", 0.5, 0.0, 0.4055], ["N", 0.6667, 0.3333, 0.4055], ["N", 0.8333, 0.6667, 0.4055], ["N", 0.8333, 0.1667, 0.4055], ["Ga", 0.0, 0.5, 0.3651], ["Ga", 0.1667, 0.8333, 0.3651], ["Ga", 0.0, 0.0, 0.3651], ["Ga", 0.1667, 0.3333, 0.3651], ["Ga", 0.3333, 0.6667, 0.3651], ["Ga", 0.3333, 0.1667, 0.3651], ["Ga", 0.5, 0.5, 0.3651], ["Ga", 0.6667, 0.8333, 0.3651], ["Ga", 0.5, 0.0, 0.3651], ["Ga", 0.6667, 0.3333, 0.3651], ["Ga", 0.8333, 0.6667, 0.3651], ["Ga", 0.8333, 0.1667, 0.3651], ["N", 0.1667, 0.6667, 0.3518], ["N", 0.3333, 1.0, 0.3518], ["N", 0.1667, 0.1667, 0.3518], ["N", 0.3333, 0.5, 0.3518], ["N", 0.5, 0.8333, 0.3518], ["N", 0.5, 0.3333, 0.3518], ["N", 0.6667, 0.6667, 0.3518], ["N", 0.8333, 1.0, 0.3518], ["N", 0.6667, 0.1667, 0.3518], ["N", 0.8333, 0.5, 0.3518], ["N", 0.0, 0.8333, 0.3518], ["N", 1.0, 0.3333, 0.3518], ["H", 0.3333, 1.0, 0.3308], ["H", 0.1667, 0.1667, 0.3308], ["H", 0.3333, 0.5, 0.3308], ["H", 0.5, 0.8333, 0.3308], ["H", 0.6667, 0.6667, 0.3308], ["H", 0.6667, 0.1667, 0.3308], ["H", 0.8333, 0.5, 0.3308], ["H", 0.0, 0.8333, 0.3308], ["H", 1.0, 0.3333, 0.3308], ["Ga", 0.9988, 0.4998, 0.0006], ["Ga", 0.1642, 0.8333, 0.9982], ["Ga", 0.9994, 0.0034, 0.0021], ["Ga", 0.1677, 0.3362, 0.0026], ["Ga", 0.3324, 0.6721, 0.9963], ["Ga", 0.3336, 0.1709, 0.0016], ["Ga", 0.5021, 0.5046, 0.9994], ["Ga", 0.6658, 0.8327, 0.003], ["Ga", 0.5001, 0.0002, 0.9989], ["Ga", 0.6665, 0.3374, 0.9999], ["Ga", 0.8342, 0.6675, 0.0018], ["Ga", 0.8347, 0.1679, 0.9996], ["N", 0.1662, 0.6682, 0.0122], ["N", 0.3325, 0.0004, 0.0119], ["N", 0.1665, 0.168, 0.0148], ["N", 0.3367, 0.508, 0.0121], ["N", 0.4973, 0.8338, 0.013], ["N", 0.5009, 0.3377, 0.0137], ["N", 0.6673, 0.666, 0.0144], ["N", 0.8319, 0.0015, 0.014], ["N", 0.6661, 0.1685, 0.0119], ["N", 0.8338, 0.5003, 0.0139], ["N", 0.001, 0.8361, 0.0135], ["N", 0.9986, 0.3346, 0.0142], ["Ga", 0.1673, 0.667, 0.0528], ["Ga", 0.3331, 0.9995, 0.0529], ["Ga", 0.1669, 0.1669, 0.0545], ["Ga", 0.3348, 0.5025, 0.053], ["Ga", 0.4984, 0.8329, 0.0533], ["Ga", 0.5006, 0.3345, 0.0537], ["Ga", 0.6666, 0.6658, 0.0542], ["Ga", 0.8334, 0.0007, 0.0541], ["Ga", 0.6666, 0.1668, 0.0529], ["Ga", 0.8335, 0.4996, 0.0539], ["Ga", 0.0008, 0.8336, 0.0537], ["Ga", 0.9994, 0.3335, 0.054], ["N", 0.0, 0.5, 0.0669], ["N", 0.1667, 0.8333, 0.0669], ["N", 0.0, 0.0, 0.0669], ["N", 0.1667, 0.3333, 0.0669], ["N", 0.3333, 0.6667, 0.0669], ["N", 0.3333, 0.1667, 0.0669], ["N", 0.5, 0.5, 0.0669], ["N", 0.6667, 0.8333, 0.0669], ["N", 0.5, 0.0, 0.0669], ["N", 0.6667, 0.3333, 0.0669], ["N", 0.8333, 0.6667, 0.0669], ["N", 0.8333, 0.1667, 0.0669], ["Ga", 0.0, 0.5, 0.1073], ["Ga", 0.1667, 0.8333, 0.1073], ["Ga", 0.0, 0.0, 0.1073], ["Ga", 0.1667, 0.3333, 0.1073], ["Ga", 0.3333, 0.6667, 0.1073], ["Ga", 0.3333, 0.1667, 0.1073], ["Ga", 0.5, 0.5, 0.1073], ["Ga", 0.6667, 0.8333, 0.1073], ["Ga", 0.5, 0.0, 0.1073], ["Ga", 0.6667, 0.3333, 0.1073], ["Ga", 0.8333, 0.6667, 0.1073], ["Ga", 0.8333, 0.1667, 0.1073], ["N", 0.1667, 0.6667, 0.1206], ["N", 0.3333, 1.0, 0.1206], ["N", 0.1667, 0.1667, 0.1206], ["N", 0.3333, 0.5, 0.1206], ["N", 0.5, 0.8333, 0.1206], ["N", 0.5, 0.3333, 0.1206], ["N", 0.6667, 0.6667, 0.1206], ["N", 0.8333, 1.0, 0.1206], ["N", 0.6667, 0.1667, 0.1206], ["N", 0.8333, 0.5, 0.1206], ["N", 0.0, 0.8333, 0.1206], ["N", 1.0, 0.3333, 0.1206], ["Ga", 0.1667, 0.6667, 0.161], ["Ga", 0.3333, 1.0, 0.161], ["Ga", 0.1667, 0.1667, 0.161], ["Ga", 0.3333, 0.5, 0.161], ["Ga", 0.5, 0.8333, 0.161], ["Ga", 0.5, 0.3333, 0.161], ["Ga", 0.6667, 0.6667, 0.161], ["Ga", 0.8333, 1.0, 0.161], ["Ga", 0.6667, 0.1667, 0.161], ["Ga", 0.8333, 0.5, 0.161], ["Ga", 0.0, 0.8333, 0.161], ["Ga", 1.0, 0.3333, 0.161], ["N", 0.0, 0.5, 0.1742], ["N", 0.1667, 0.8333, 0.1742], ["N", 0.0, 0.0, 0.1742], ["N", 0.1667, 0.3333, 0.1742], ["N", 0.3333, 0.6667, 0.1742], ["N", 0.3333, 0.1667, 0.1742], ["N", 0.5, 0.5, 0.1742], ["N", 0.6667, 0.8333, 0.1742], ["N", 0.5, 0.0, 0.1742], ["N", 0.6667, 0.3333, 0.1742], ["N", 0.8333, 0.6667, 0.1742], ["N", 0.8333, 0.1667, 0.1742], ["Ga", 0.0, 0.5, 0.2146], ["Ga", 0.1667, 0.8333, 0.2146], ["Ga", 0.0, 0.0, 0.2146], ["Ga", 0.1667, 0.3333, 0.2146], ["Ga", 0.3333, 0.6667, 0.2146], ["Ga", 0.3333, 0.1667, 0.2146], ["Ga", 0.5, 0.5, 0.2146], ["Ga", 0.6667, 0.8333, 0.2146], ["Ga", 0.5, 0.0, 0.2146], ["Ga", 0.6667, 0.3333, 0.2146], ["Ga", 0.8333, 0.6667, 0.2146], ["Ga", 0.8333, 0.1667, 0.2146], ["N", 0.1667, 0.6667, 0.2279], ["N", 0.3333, 1.0, 0.2279], ["N", 0.1667, 0.1667, 0.2279], ["N", 0.3333, 0.5, 0.2279], ["N", 0.5, 0.8333, 0.2279], ["N", 0.5, 0.3333, 0.2279], ["N", 0.6667, 0.6667, 0.2279], ["N", 0.8333, 1.0, 0.2279], ["N", 0.6667, 0.1667, 0.2279], ["N", 0.8333, 0.5, 0.2279], ["N", 0.0, 0.8333, 0.2279], ["N", 1.0, 0.3333, 0.2279], ["H", 0.3333, 1.0, 0.2489], ["H", 0.1667, 0.1667, 0.2489], ["H", 0.3333, 0.5, 0.2489], ["H", 0.5, 0.8333, 0.2489], ["H", 0.6667, 0.6667, 0.2489], ["H", 0.6667, 0.1667, 0.2489], ["H", 0.8333, 0.5, 0.2489], ["H", 0.0, 0.8333, 0.2489], ["H", 1.0, 0.3333, 0.2489], ["Nb", 0.2961, 0.7694, 0.6439], ["O", 0.7911, 0.6938, 0.8569], ["Ga", 0.1711, 0.1848, 0.9454], ["O", 0.3697, 0.7998, 0.8491], ["Ga", 0.7029, 0.6717, 0.6336], ["O", 0.3297, 0.8315, 0.7894], ["O", 0.0623, 0.9694, 0.7311], ["Ga", 0.1605, 0.6152, 0.7039], ["O", 0.0107, 0.0146, 0.9635], ["O", 0.3515, 0.9271, 0.6643], ["O", 0.9961, 0.4582, 0.7141], ["O", 0.5914, 0.8066, 0.7938], ["Nb", 0.6496, 0.2358, 0.8946], ["Nb", 0.66, 0.6932, 0.9367], ["Nb", 0.7346, 0.9943, 0.7913], ["Nb", 0.229, 0.1273, 0.8373], ["Ga", 0.7936, 0.3356, 0.8036], ["O", 0.0008, 0.652, 0.9203], ["Ga", 0.716, 0.5166, 0.8434], ["O", 0.8518, 0.8485, 0.9261], ["O", 0.1262, 0.4554, 0.7767], ["O", 0.5348, 0.719, 0.9173], ["O", 0.2499, 0.3037, 0.8231], ["O", 0.7207, 0.7759, 0.6668], ["O", 0.139, 0.815, 0.96], ["O", 0.2994, 0.5905, 0.7163], ["O", 0.8349, 0.4849, 0.8232], ["O", 0.4859, 0.2355, 0.9145], ["O", 0.3076, 0.0353, 0.8679], ["O", 0.3426, 0.1813, 0.6216], ["O", 0.698, 0.5474, 0.9189], ["O", 0.5031, 0.9856, 0.9605], ["Ga", 0.004, 0.3941, 0.7493], ["O", 0.4062, 0.4497, 0.7686], ["Nb", 0.4336, 0.3992, 0.7347], ["O", 0.5561, 0.9919, 0.8148], ["O", 0.6649, 0.3631, 0.8705], ["O", 0.3265, 0.0812, 0.8104], ["Ga", 0.6308, 0.8657, 0.6523], ["O", 0.6937, 0.9899, 0.9231], ["Ga", 0.7016, 0.6282, 0.6887], ["O", 0.832, 0.1959, 0.618], ["O", 0.2348, 0.2144, 0.8722], ["Ga", 0.9022, 0.2907, 0.6918], ["O", 0.1543, 0.9875, 0.6731], ["O", 0.8818, 0.7106, 0.6999], ["O", 0.8613, 0.1707, 0.962], ["O", 0.8124, 0.9716, 0.8266], ["O", 0.8324, 0.357, 0.7645], ["O", 0.8373, 0.1959, 0.8135], ["Nb", 0.8732, 0.1427, 0.8529], ["Nb", 0.5043, 0.8873, 0.93], ["O", 0.9847, 0.0407, 0.6194], ["Ga", 0.3543, 0.9006, 0.8772], ["O", 0.8421, 0.6638, 0.9634], ["O", 0.6815, 0.0392, 0.6634], ["O", 0.664, 0.3687, 0.9622], ["Ga", 0.9892, 0.1908, 0.6359], ["Ga", 0.4938, 0.3431, 0.9455], ["O", 0.3076, 0.7951, 0.9101], ["O", 0.4495, 0.0784, 0.7521], ["O", 0.6666, 0.0706, 0.765], ["O", 0.8011, 0.3205, 0.6641], ["Ga", 0.4057, 0.5939, 0.6882], ["Ga", 0.0262, 0.8711, 0.9411], ["O", 0.9962, 0.2263, 0.6722], ["O", 0.1522, 0.3413, 0.6168], ["O", 0.6481, 0.7965, 0.6178], ["Ga", 0.3045, 0.1431, 0.899], ["O", 0.0553, 0.9819, 0.8351], ["Ga", 0.0129, 0.3362, 0.946], ["O", 0.1614, 0.0316, 0.9222], ["Ga", 0.8672, 0.0328, 0.936], ["Ga", 0.3209, 0.0691, 0.6528], ["O", 0.3273, 0.7024, 0.9584], ["Ga", 0.244, 0.401, 0.7895], ["Nb", 0.0488, 0.1215, 0.7472], ["O", 0.5079, 0.207, 0.6612], ["O", 0.5716, 0.3462, 0.7364], ["Nb", 0.1889, 0.3687, 0.8942], ["O", 0.0209, 0.1938, 0.9211], ["O", 0.7351, 0.2154, 0.7149], ["O", 0.8397, 0.6684, 0.6156], ["O", 0.3, 0.3209, 0.9189], ["O", 0.4863, 0.4824, 0.616], ["O", 0.5352, 0.4469, 0.8342], ["O", 0.0411, 0.2961, 0.8651], ["Ga", 0.8701, 0.8716, 0.8501], ["O", 0.2628, 0.2581, 0.726], ["O", 0.6474, 0.5148, 0.658], ["Nb", 0.0645, 0.8608, 0.7018], ["O", 0.8769, 0.0027, 0.7679], ["O", 0.5105, 0.0196, 0.8991], ["O", 0.1597, 0.7766, 0.7139], ["O", 0.3257, 0.6388, 0.6164], ["O", 0.6477, 0.3148, 0.616], ["O", 0.7973, 0.3437, 0.9184], ["Nb", 0.8336, 0.5219, 0.9371], ["Nb", 0.4188, 0.7756, 0.8132], ["O", 0.1573, 0.3282, 0.9652], ["O", 0.3365, 0.2088, 0.9645], ["O", 0.2003, 0.8099, 0.6166], ["O", 0.3281, 0.5011, 0.873], ["O", 0.3515, 0.5749, 0.8145], ["O", 0.4512, 0.746, 0.6646], ["O", 0.7361, 0.1614, 0.8699], ["O", 0.1509, 0.2055, 0.7769], ["O", 0.9824, 0.2297, 0.7319], ["O", 0.1606, 0.6317, 0.6655], ["Ga", 0.3203, 0.4779, 0.6311], ["O", 0.6617, 0.8088, 0.9655], ["Nb", 0.6508, 0.2257, 0.7457], ["Nb", 0.6661, 0.1781, 0.6439], ["Ga", 0.5261, 0.3537, 0.6374], ["O", 0.6047, 0.2393, 0.7916], ["O", 0.348, 0.4458, 0.6656], ["O", 0.5404, 0.5666, 0.71], ["Nb", 0.4546, 0.0511, 0.7902], ["Ga", 0.1725, 0.6768, 0.9368], ["O", 0.5266, 0.5182, 0.9602], ["Ga", 0.3954, 0.4747, 0.8401], ["O", 0.9863, 0.4842, 0.9616], ["O", 0.8823, 0.0081, 0.8746], ["O", 0.5237, 0.0022, 0.6189], ["O", 0.1334, 0.4714, 0.9177]]}, "structure_after_r2scan": {"lattice_angstrom": [[9.567, 5.524, 0.0], [-9.567, 5.524, 0.0], [0.0, 0.0, 48.399]], "sites_fractional": [["Ga", 0.9977, 0.4969, 0.5731], ["Ga", 0.1669, 0.8313, 0.5804], ["Ga", 0.996, 0.0031, 0.5833], ["Ga", 0.1632, 0.3287, 0.5788], ["Ga", 0.3321, 0.6625, 0.5785], ["Ga", 0.3311, 0.1644, 0.5825], ["Ga", 0.4999, 0.497, 0.5773], ["Ga", 0.6622, 0.8301, 0.5802], ["Ga", 0.5005, 0.9996, 0.5814], ["Ga", 0.6641, 0.3294, 0.5788], ["Ga", 0.8349, 0.6695, 0.5795], ["Ga", 0.8266, 0.1634, 0.5804], ["N", 0.1653, 0.6638, 0.5657], ["N", 0.3332, 1.0, 0.5678], ["N", 0.1663, 0.164, 0.5672], ["N", 0.331, 0.4957, 0.5658], ["N", 0.4964, 0.8313, 0.5667], ["N", 0.4965, 0.3284, 0.5663], ["N", 0.6653, 0.6656, 0.5658], ["N", 0.8283, 0.9977, 0.5671], ["N", 0.6647, 0.1647, 0.5658], ["N", 0.8315, 0.4987, 0.5661], ["N", 0.0034, 0.8386, 0.5678], ["N", 0.9964, 0.3289, 0.566], ["Ga", 0.168, 0.6682, 0.5252], ["Ga", 0.3342, 0.0011, 0.5272], ["Ga", 0.1669, 0.1651, 0.5269], ["Ga", 0.333, 0.4993, 0.5257], ["Ga", 0.5005, 0.8342, 0.5265], ["Ga", 0.4985, 0.3315, 0.5262], ["Ga", 0.6666, 0.6673, 0.5259], ["Ga", 0.833, 0.9994, 0.5269], ["Ga", 0.6663, 0.1657, 0.5262], ["Ga", 0.8314, 0.4999, 0.5254], ["Ga", 0.0011, 0.8355, 0.5271], ["Ga", 0.9993, 0.3308, 0.5254], ["N", 0.0, 0.5, 0.5128], ["N", 0.1667, 0.8333, 0.5128], ["N", 0.0, 0.0, 0.5128], ["N", 0.1667, 0.3333, 0.5128], ["N", 0.3333, 0.6667, 0.5128], ["N", 0.3333, 0.1667, 0.5128], ["N", 0.5, 0.5, 0.5128], ["N", 0.6667, 0.8333, 0.5128], ["N", 0.5, 0.0, 0.5128], ["N", 0.6667, 0.3333, 0.5128], ["N", 0.8333, 0.6667, 0.5128], ["N", 0.8333, 0.1667, 0.5128], ["Ga", 0.0, 0.5, 0.4724], ["Ga", 0.1667, 0.8333, 0.4724], ["Ga", 0.0, 0.0, 0.4724], ["Ga", 0.1667, 0.3333, 0.4724], ["Ga", 0.3333, 0.6667, 0.4724], ["Ga", 0.3333, 0.1667, 0.4724], ["Ga", 0.5, 0.5, 0.4724], ["Ga", 0.6667, 0.8333, 0.4724], ["Ga", 0.5, 0.0, 0.4724], ["Ga", 0.6667, 0.3333, 0.4724], ["Ga", 0.8333, 0.6667, 0.4724], ["Ga", 0.8333, 0.1667, 0.4724], ["N", 0.1667, 0.6667, 0.4592], ["N", 0.3333, 1.0, 0.4592], ["N", 0.1667, 0.1667, 0.4592], ["N", 0.3333, 0.5, 0.4592], ["N", 0.5, 0.8333, 0.4592], ["N", 0.5, 0.3333, 0.4592], ["N", 0.6667, 0.6667, 0.4592], ["N", 0.8333, 1.0, 0.4592], ["N", 0.6667, 0.1667, 0.4592], ["N", 0.8333, 0.5, 0.4592], ["N", 0.0, 0.8333, 0.4592], ["N", 1.0, 0.3333, 0.4592], ["Ga", 0.1667, 0.6667, 0.4187], ["Ga", 0.3333, 1.0, 0.4187], ["Ga", 0.1667, 0.1667, 0.4187], ["Ga", 0.3333, 0.5, 0.4187], ["Ga", 0.5, 0.8333, 0.4187], ["Ga", 0.5, 0.3333, 0.4187], ["Ga", 0.6667, 0.6667, 0.4187], ["Ga", 0.8333, 1.0, 0.4187], ["Ga", 0.6667, 0.1667, 0.4187], ["Ga", 0.8333, 0.5, 0.4187], ["Ga", 0.0, 0.8333, 0.4187], ["Ga", 1.0, 0.3333, 0.4187], ["N", 0.0, 0.5, 0.4055], ["N", 0.1667, 0.8333, 0.4055], ["N", 0.0, 0.0, 0.4055], ["N", 0.1667, 0.3333, 0.4055], ["N", 0.3333, 0.6667, 0.4055], ["N", 0.3333, 0.1667, 0.4055], ["N", 0.5, 0.5, 0.4055], ["N", 0.6667, 0.8333, 0.4055], ["N", 0.5, 0.0, 0.4055], ["N", 0.6667, 0.3333, 0.4055], ["N", 0.8333, 0.6667, 0.4055], ["N", 0.8333, 0.1667, 0.4055], ["Ga", 0.0, 0.5, 0.3651], ["Ga", 0.1667, 0.8333, 0.3651], ["Ga", 0.0, 0.0, 0.3651], ["Ga", 0.1667, 0.3333, 0.3651], ["Ga", 0.3333, 0.6667, 0.3651], ["Ga", 0.3333, 0.1667, 0.3651], ["Ga", 0.5, 0.5, 0.3651], ["Ga", 0.6667, 0.8333, 0.3651], ["Ga", 0.5, 0.0, 0.3651], ["Ga", 0.6667, 0.3333, 0.3651], ["Ga", 0.8333, 0.6667, 0.3651], ["Ga", 0.8333, 0.1667, 0.3651], ["N", 0.1667, 0.6667, 0.3518], ["N", 0.3333, 1.0, 0.3518], ["N", 0.1667, 0.1667, 0.3518], ["N", 0.3333, 0.5, 0.3518], ["N", 0.5, 0.8333, 0.3518], ["N", 0.5, 0.3333, 0.3518], ["N", 0.6667, 0.6667, 0.3518], ["N", 0.8333, 1.0, 0.3518], ["N", 0.6667, 0.1667, 0.3518], ["N", 0.8333, 0.5, 0.3518], ["N", 0.0, 0.8333, 0.3518], ["N", 1.0, 0.3333, 0.3518], ["H", 0.3333, 1.0, 0.3308], ["H", 0.1667, 0.1667, 0.3308], ["H", 0.3333, 0.5, 0.3308], ["H", 0.5, 0.8333, 0.3308], ["H", 0.6667, 0.6667, 0.3308], ["H", 0.6667, 0.1667, 0.3308], ["H", 0.8333, 0.5, 0.3308], ["H", 0.0, 0.8333, 0.3308], ["H", 1.0, 0.3333, 0.3308], ["Ga", 0.0033, 0.5012, 0.9997], ["Ga", 0.1665, 0.8342, 1.0], ["Ga", 0.0006, 0.0022, 0.0018], ["Ga", 0.1699, 0.3352, 0.0022], ["Ga", 0.3356, 0.6726, 0.9972], ["Ga", 0.3357, 0.1702, 0.0019], ["Ga", 0.5034, 0.5034, 0.9992], ["Ga", 0.6653, 0.8323, 0.0025], ["Ga", 0.5016, 0.0005, 0.9991], ["Ga", 0.6687, 0.3384, 0.9994], ["Ga", 0.8357, 0.668, 0.0013], ["Ga", 0.8378, 0.1695, 0.9986], ["N", 0.1684, 0.6678, 0.0127], ["N", 0.3353, 0.001, 0.0126], ["N", 0.1677, 0.1671, 0.0148], ["N", 0.3386, 0.5071, 0.0122], ["N", 0.4992, 0.8348, 0.0135], ["N", 0.5037, 0.3381, 0.0136], ["N", 0.6685, 0.6663, 0.014], ["N", 0.8326, 0.0016, 0.0133], ["N", 0.669, 0.1698, 0.0115], ["N", 0.8373, 0.5011, 0.0131], ["N", 0.0013, 0.8354, 0.0139], ["N", 0.0011, 0.3355, 0.0136], ["Ga", 0.1671, 0.6664, 0.0531], ["Ga", 0.3337, 0.9997, 0.0533], ["Ga", 0.1668, 0.1667, 0.0544], ["Ga", 0.3349, 0.5022, 0.053], ["Ga", 0.4987, 0.8331, 0.0535], ["Ga", 0.501, 0.3347, 0.0537], ["Ga", 0.6666, 0.6659, 0.054], ["Ga", 0.8333, 0.0008, 0.0537], ["Ga", 0.6671, 0.1671, 0.0527], ["Ga", 0.8341, 0.4998, 0.0535], ["Ga", 0.0004, 0.8335, 0.0539], ["Ga", 0.9996, 0.3337, 0.0536], ["N", 0.0, 0.5, 0.0669], ["N", 0.1667, 0.8333, 0.0669], ["N", 0.0, 0.0, 0.0669], ["N", 0.1667, 0.3333, 0.0669], ["N", 0.3333, 0.6667, 0.0669], ["N", 0.3333, 0.1667, 0.0669], ["N", 0.5, 0.5, 0.0669], ["N", 0.6667, 0.8333, 0.0669], ["N", 0.5, 0.0, 0.0669], ["N", 0.6667, 0.3333, 0.0669], ["N", 0.8333, 0.6667, 0.0669], ["N", 0.8333, 0.1667, 0.0669], ["Ga", 0.0, 0.5, 0.1073], ["Ga", 0.1667, 0.8333, 0.1073], ["Ga", 0.0, 0.0, 0.1073], ["Ga", 0.1667, 0.3333, 0.1073], ["Ga", 0.3333, 0.6667, 0.1073], ["Ga", 0.3333, 0.1667, 0.1073], ["Ga", 0.5, 0.5, 0.1073], ["Ga", 0.6667, 0.8333, 0.1073], ["Ga", 0.5, 0.0, 0.1073], ["Ga", 0.6667, 0.3333, 0.1073], ["Ga", 0.8333, 0.6667, 0.1073], ["Ga", 0.8333, 0.1667, 0.1073], ["N", 0.1667, 0.6667, 0.1206], ["N", 0.3333, 1.0, 0.1206], ["N", 0.1667, 0.1667, 0.1206], ["N", 0.3333, 0.5, 0.1206], ["N", 0.5, 0.8333, 0.1206], ["N", 0.5, 0.3333, 0.1206], ["N", 0.6667, 0.6667, 0.1206], ["N", 0.8333, 1.0, 0.1206], ["N", 0.6667, 0.1667, 0.1206], ["N", 0.8333, 0.5, 0.1206], ["N", 0.0, 0.8333, 0.1206], ["N", 1.0, 0.3333, 0.1206], ["Ga", 0.1667, 0.6667, 0.161], ["Ga", 0.3333, 1.0, 0.161], ["Ga", 0.1667, 0.1667, 0.161], ["Ga", 0.3333, 0.5, 0.161], ["Ga", 0.5, 0.8333, 0.161], ["Ga", 0.5, 0.3333, 0.161], ["Ga", 0.6667, 0.6667, 0.161], ["Ga", 0.8333, 1.0, 0.161], ["Ga", 0.6667, 0.1667, 0.161], ["Ga", 0.8333, 0.5, 0.161], ["Ga", 0.0, 0.8333, 0.161], ["Ga", 1.0, 0.3333, 0.161], ["N", 0.0, 0.5, 0.1742], ["N", 0.1667, 0.8333, 0.1742], ["N", 0.0, 0.0, 0.1742], ["N", 0.1667, 0.3333, 0.1742], ["N", 0.3333, 0.6667, 0.1742], ["N", 0.3333, 0.1667, 0.1742], ["N", 0.5, 0.5, 0.1742], ["N", 0.6667, 0.8333, 0.1742], ["N", 0.5, 0.0, 0.1742], ["N", 0.6667, 0.3333, 0.1742], ["N", 0.8333, 0.6667, 0.1742], ["N", 0.8333, 0.1667, 0.1742], ["Ga", 0.0, 0.5, 0.2146], ["Ga", 0.1667, 0.8333, 0.2146], ["Ga", 0.0, 0.0, 0.2146], ["Ga", 0.1667, 0.3333, 0.2146], ["Ga", 0.3333, 0.6667, 0.2146], ["Ga", 0.3333, 0.1667, 0.2146], ["Ga", 0.5, 0.5, 0.2146], ["Ga", 0.6667, 0.8333, 0.2146], ["Ga", 0.5, 0.0, 0.2146], ["Ga", 0.6667, 0.3333, 0.2146], ["Ga", 0.8333, 0.6667, 0.2146], ["Ga", 0.8333, 0.1667, 0.2146], ["N", 0.1667, 0.6667, 0.2279], ["N", 0.3333, 1.0, 0.2279], ["N", 0.1667, 0.1667, 0.2279], ["N", 0.3333, 0.5, 0.2279], ["N", 0.5, 0.8333, 0.2279], ["N", 0.5, 0.3333, 0.2279], ["N", 0.6667, 0.6667, 0.2279], ["N", 0.8333, 1.0, 0.2279], ["N", 0.6667, 0.1667, 0.2279], ["N", 0.8333, 0.5, 0.2279], ["N", 0.0, 0.8333, 0.2279], ["N", 1.0, 0.3333, 0.2279], ["H", 0.3333, 1.0, 0.2489], ["H", 0.1667, 0.1667, 0.2489], ["H", 0.3333, 0.5, 0.2489], ["H", 0.5, 0.8333, 0.2489], ["H", 0.6667, 0.6667, 0.2489], ["H", 0.6667, 0.1667, 0.2489], ["H", 0.8333, 0.5, 0.2489], ["H", 0.0, 0.8333, 0.2489], ["H", 1.0, 0.3333, 0.2489], ["Nb", 0.2853, 0.7565, 0.6443], ["O", 0.8701, 0.6946, 0.8592], ["Ga", 0.1716, 0.1711, 0.9456], ["O", 0.374, 0.7786, 0.8503], ["Ga", 0.6869, 0.6571, 0.6333], ["O", 0.3447, 0.8188, 0.7901], ["O", 0.0671, 0.9593, 0.732], ["Ga", 0.1574, 0.6061, 0.7038], ["O", 0.0079, 0.0056, 0.9634], ["O", 0.3458, 0.9173, 0.6638], ["O", 0.0001, 0.4448, 0.7155], ["O", 0.5977, 0.7886, 0.7942], ["Nb", 0.6506, 0.2199, 0.8935], ["Nb", 0.6565, 0.6892, 0.9368], ["Nb", 0.7453, 0.9748, 0.7932], ["Nb", 0.2471, 0.1157, 0.8386], ["Ga", 0.8095, 0.316, 0.8055], ["O", 0.998, 0.6665, 0.9226], ["Ga", 0.7535, 0.5193, 0.8451], ["O", 0.8444, 0.8418, 0.9265], ["O", 0.1431, 0.4477, 0.7777], ["O", 0.5325, 0.7121, 0.9165], ["O", 0.3022, 0.3013, 0.8243], ["O", 0.702, 0.7583, 0.6669], ["O", 0.1413, 0.8149, 0.9623], ["O", 0.2992, 0.5873, 0.7166], ["O", 0.8567, 0.462, 0.8267], ["O", 0.49, 0.2199, 0.9152], ["O", 0.3054, 0.0102, 0.8687], ["O", 0.3426, 0.1785, 0.6217], ["O", 0.6928, 0.5437, 0.9179], ["O", 0.5042, 0.9842, 0.961], ["Ga", 0.0204, 0.3835, 0.7504], ["O", 0.4244, 0.4434, 0.7698], ["Nb", 0.4495, 0.3878, 0.7365], ["O", 0.5678, 0.9739, 0.8175], ["O", 0.6451, 0.3296, 0.8673], ["O", 0.3424, 0.0619, 0.8126], ["Ga", 0.6212, 0.8567, 0.6524], ["O", 0.6963, 0.9867, 0.9241], ["Ga", 0.6979, 0.6173, 0.6884], ["O", 0.8332, 0.1946, 0.6181], ["O", 0.2509, 0.2, 0.8741], ["Ga", 0.9008, 0.2857, 0.6915], ["O", 0.1518, 0.9824, 0.6732], ["O", 0.8792, 0.7071, 0.6991], ["O", 0.8696, 0.1771, 0.9609], ["O", 0.8091, 0.9427, 0.8297], ["O", 0.8478, 0.3403, 0.7666], ["O", 0.8481, 0.1724, 0.8151], ["Nb", 0.8859, 0.1239, 0.8543], ["Nb", 0.5069, 0.8788, 0.9318], ["O", 0.9855, 0.0386, 0.6193], ["Ga", 0.3566, 0.8787, 0.8779], ["O", 0.8391, 0.6667, 0.963], ["O", 0.6788, 0.032, 0.6633], ["O", 0.67, 0.3738, 0.9616], ["Ga", 0.99, 0.1882, 0.6358], ["Ga", 0.4816, 0.3377, 0.9432], ["O", 0.3076, 0.7893, 0.9125], ["O", 0.4653, 0.069, 0.7541], ["O", 0.6739, 0.0533, 0.7678], ["O", 0.7958, 0.3142, 0.6652], ["Ga", 0.4048, 0.5845, 0.6892], ["Ga", 0.0173, 0.8508, 0.9405], ["O", 0.9973, 0.2244, 0.672], ["O", 0.1538, 0.3387, 0.6169], ["O", 0.6419, 0.7922, 0.6177], ["Ga", 0.3079, 0.1152, 0.9003], ["O", 0.0674, 0.9887, 0.834], ["Ga", 0.027, 0.3362, 0.9446], ["O", 0.1613, 0.0149, 0.9232], ["Ga", 0.8715, 0.0302, 0.9357], ["Ga", 0.3184, 0.0616, 0.6529], ["O", 0.331, 0.7011, 0.9594], ["Ga", 0.2623, 0.3942, 0.791], ["Nb", 0.0653, 0.1124, 0.7505], ["O", 0.5048, 0.1971, 0.6613], ["O", 0.5902, 0.3376, 0.7385], ["Nb", 0.2039, 0.355, 0.8931], ["O", 0.0307, 0.1823, 0.921], ["O", 0.745, 0.2012, 0.7167], ["O", 0.8333, 0.6679, 0.616], ["O", 0.3133, 0.3139, 0.9207], ["O", 0.4901, 0.4844, 0.6163], ["O", 0.6047, 0.5326, 0.8352], ["O", 0.0601, 0.2766, 0.8633], ["Ga", 0.8904, 0.8581, 0.8514], ["O", 0.2776, 0.2442, 0.7297], ["O", 0.6456, 0.5028, 0.6582], ["Nb", 0.0626, 0.8539, 0.7016], ["O", 0.8918, 0.9897, 0.771], ["O", 0.5148, 0.0063, 0.8984], ["O", 0.1552, 0.7664, 0.7133], ["O", 0.3221, 0.6344, 0.6164], ["O", 0.6473, 0.3113, 0.6162], ["O", 0.7983, 0.3504, 0.916], ["Nb", 0.8251, 0.5156, 0.9361], ["Nb", 0.4289, 0.76, 0.8144], ["O", 0.1629, 0.3213, 0.965], ["O", 0.3382, 0.1991, 0.9648], ["O", 0.196, 0.8034, 0.6166], ["O", 0.3487, 0.487, 0.8732], ["O", 0.3604, 0.5594, 0.8157], ["O", 0.4411, 0.7356, 0.6648], ["O", 0.7601, 0.1581, 0.8726], ["O", 0.1638, 0.1981, 0.781], ["O", 0.0004, 0.2179, 0.7346], ["O", 0.1488, 0.6173, 0.6654], ["Ga", 0.3209, 0.476, 0.6314], ["O", 0.6411, 0.802, 0.965], ["Nb", 0.6649, 0.2149, 0.7478], ["Nb", 0.6649, 0.1715, 0.6438], ["Ga", 0.5231, 0.3447, 0.6377], ["O", 0.6206, 0.2261, 0.7942], ["O", 0.3478, 0.4399, 0.6657], ["O", 0.5377, 0.5512, 0.7106], ["Nb", 0.4717, 0.036, 0.792], ["Ga", 0.1715, 0.6851, 0.9406], ["O", 0.5258, 0.5126, 0.9601], ["Ga", 0.4286, 0.4752, 0.8406], ["O", 0.0065, 0.4943, 0.9599], ["O", 0.8965, 0.9915, 0.8763], ["O", 0.5268, 0.0054, 0.6185], ["O", 0.1378, 0.4513, 0.9147]]}, "definitions": "The barrier for holes is the channel's valence edge less the insulator's, and that for electrons is the insulator's conduction edge less the channel's. By our own rule, the glass's valence edge passes over one filled level for every 20 anions, which in oxides usually puts it 0.2 to 0.7 eV under the highest, and with nitrogen can put it further. Its conduction edge passes over up to as many empty levels that are spread over fewer than ten atoms.", "run_times": ["r²SCAN and HSE06 on the channel's crystal (4 atoms): 11 s on 16 vCPUs (Intel Xeon).", "melt, quench and vibrations of the glass with PET-MAD, 6 runs (110 atoms): 2,118 to 2,703 s each on 4 vCPUs (AMD EPYC).", "r²SCAN relaxation of the glass in the DFT code, 6 runs (110 atoms): 186 to 774 s each on 16 vCPUs (AMD EPYC, Intel Xeon).", "levels of the glass in the DFT code, once with HSE06 and twice with dielectric-dependent PBE0, 6 runs (110 atoms): 382 to 676 s each on 16 vCPUs (AMD EPYC, Intel Xeon).", "melt and quench of the insulator on the channel with PET-MAD, 10 runs (293 atoms): 808 to 1,729 s each on 16 vCPUs (AMD EPYC, Intel Xeon).", "r²SCAN relaxation of the stack in the DFT code, 10 runs (383 atoms): 372 to 898 s each on 16 vCPUs (AMD EPYC, Intel Xeon)."]}